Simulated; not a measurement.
{"formula": "Gd3Ni2", "space_group": "C2/m", "property": "magnetic moments under pressure", "method": {"name": "r²SCAN, from cells of slightly less and more volume with the shape and atoms relaxed, at 0 K", "program": "dft", "known_error": "In our tests of r²SCAN on three strongly magnetic metals, the net moment's fall with pressure was within 12% of the measured one in two of them, but three times too small in YFe₂, and in 29 crystals whose d ln m/d ln V was 1 or more, another meta-GGA found no magnetic order in half, and typically differed by a factor of two in the rest."}, "notes": ["The remaining notes are on the crystal's structure and ground state.", "r²SCAN can choose the wrong magnetic order in a metal."], "caution": "The crystal's structure or ground state is in some doubt; see the notes after the results.", "values": {"log_moment_slope_with_log_volume": 0.27, "hydrostatic_bulk_modulus_GPa": 55.1}, "structure": {"cell": {"a": 13.396, "b": 3.721, "c": 9.722, "beta": 107.96}, "sites": [["Gd", "4i", 0.1005, 0, 0.1772], ["Gd", "4i", 0.357, 0, 0.1305], ["Gd", "4i", 0.3682, 0, 0.4992], ["Ni", "4i", 0.0371, 0, 0.6394], ["Ni", "4i", 0.2399, 0, 0.727]], "relaxed_in": "r²SCAN", "starting_structure": "a measured one from the Crystallography Open Database"}, "ground_state": {"method": "r²SCAN", "program": "dft", "energy_above_hull_meV_per_atom": 0, "magnetic_order": "ferromagnetic"}, "notes_on_the_results": {"notes": ["With 2% less and more volume (steps of 0.02 in ln V), and the shape and atoms relaxed, in the same magnetic order, the pressure changes by +1.13 and −1.07 GPa, which is a bulk modulus of 55.1 GPa. Each 1% of volume changes a by 0.38%, b by 0.32% and c by 0.45%, and the angles too.", "The integral of the spin density's size, which is 4.75 μB per atom, changes by −0.57% when squeezed and by +0.50% when stretched, so d ln m/d ln V is 0.27. The net moment changes by −0.087 and +0.074 μB per formula unit.", "The remaining notes are on the crystal's structure and ground state.", "Learned potentials relaxed some other structures of this formula and put them higher, and DFT didn't calculate them, so one may still be lower."]}, "run_times": {"this_property": ["r²SCAN relaxation in a fixed cell, 9 runs (10 atoms, 400 k-points, spin-polarised): from 63 s (2 steps) to 2.1 min (4 steps) on 16 vCPUs, summing to 14 min."]}}